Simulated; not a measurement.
{"material": "Ni₄B₃ on Ge(001)", "family": "metallic compounds on silicon and germanium", "design": {"semiconductor": "Ge", "face": "(001)", "contact": "Ni4B3"}, "name": "Ni₄B₃ on Ge(001)", "semiconductor": "Ge", "semiconductor_face": "(001)", "contact": "Ni4B3", "contact_structure": "relaxed from COD 1510942", "contact_space_group": "C2/c", "spin": "none, so any magnetic order is left out", "terminating_element": null, "segregated_element": null, "method": "Periodic cells of alternating semiconductor and contact, each with two interfaces and its own orientation of the contact, which takes the strain. The learned potential PET-MAD chose each cell's endings and arrangement. Our DFT code then relaxed all but the semiconductor's middle in r²SCAN (PAW, 480 eV). A barrier joins r²SCAN's Fermi level to the bulk's HSE06 band edges through the electrostatic potential in that middle, with spin–orbit coupling in the valence edge. It and the interface energy are means of the cell's two interfaces. The interface energy is against the bulk semiconductor and the strained contact, whose strain energy is the learned potential's, at the chemical potentials given, which are in the middle of any range that is left free, and against the pure element for any added atoms. That with no reservoir has each cell at the potentials that favour it least, of those that the two crystals allow. A relaxation has settled once its forces are under 0.12 eV/Å and the next step promises under 0.03 eV, or once they are under 0.35 eV/Å and two steps have gained under 0.03 eV.", "check_against_measurements": {"summary": "This method failed its comparison with measurements on such contacts. Against published barriers of 12 compound contacts on Si and Ge, half of them sputtered nitrides and most with one reading, it was 0.30 eV off (root mean square). The difference between two contacts was 0.36 eV off, which is worse than the 0.26 eV of predicting none, and had the right sign in only 7 of 18 pairs that differ by 0.2 eV or more. Three of the nitrides, including the worst miss, had an amorphous layer at the interface, which the calculation lacks, but it fails without them too. SiGe and interface energies are unchecked. So these values are this method's, and aren't known to be a real contact's.", "properties": {}}, "known_limit": "In the comparison with measurements, six of the seven contacts on Ge whose electron barriers were calculated under 0.35 eV measure 0.49 to 0.60 eV. So a low calculated electron barrier on Ge, or a high one for holes, is probably not a real contact's.", "notes": ["with one cell, the barrier is that of the arrangement found, and another search could give a different one", "every interface is clean and at 0 K; the search lets the outer 3 to 4 Å of each crystal mix, which for a reactive metal can take up most or all of the contact, as that may be only 11 Å thick", "the search is short and can miss the lowest arrangement, and the barriers have no image lowering or band bending", "the k-mesh is shifted to leave out the zone's centre, so states at a band's very edge aren't sampled; a negative barrier means that the Fermi level lies in the band, and its size is rough", "VASP supplied the band edges' small steps from the k-mesh to the true extrema, and the spin–orbit shift"], "electron_barrier_eV": 0.36, "hole_barrier_eV": 0.29, "hse06_band_gap_eV": 0.65, "interface_energy_J_per_m2": 1.25, "interface_energy_with_no_reservoir_J_per_m2": 1.33, "values_are": "means over the cells", "cells_without_a_result": 0, "barrier_standard_error_eV": 0.14, "barrier_standard_error_is": "from the 0.14 eV by which such a contact's cells usually scatter", "chemical_potentials_against_the_elements_eV": {"Ge": 0.0, "Ni": -0.24, "B": -0.33}, "cells": [{"contact_face": "(11-1)", "contact_strains_percent": [1.6, -2.3], "area_angstrom2": 64.4, "formula": "B46Ge64Ni64", "electron_barrier_eV": 0.36, "hole_barrier_eV": 0.29, "interface_energy_J_per_m2": 1.25, "k_mesh": [4, 4, 1], "largest_force_eV_per_angstrom": 0.045, "relaxation_settled": true, "thickest_mixed_layer_angstrom": 0.0, "contact_atoms": 110, "contact_atoms_over_3.6_angstrom_from_the_semiconductors": 73, "structure_from_the_learned_potential": {"lattice_angstrom": [[8.027, 0.0, 0.0], [0.0, 8.027, 0.0], [-2.01, 0.805, 37.173]], "species": ["Ni", "Ni", "Ni", "Ni", "Ni", "Ni", "B", "B", "B", "B", "B", "B", "Ni", "Ni", "Ni", "Ni", "B", "B", "B", "B", "B", "Ni", "Ni", "Ni", "Ni", "Ni", "Ni", "Ge", "Ge", "Ge", "Ge", "Ge", "Ge", "Ge", "Ge", "Ge", "Ge", "Ge", "Ge", "Ge", "Ge", "Ge", "Ge", "Ge", "Ge", "Ge", "Ge", "Ge", "Ge", "Ge", "Ge", "Ge", "Ge", "Ge", "Ge", "Ge", "Ge", "Ge", "Ge", "Ge", "Ge", "Ge", "Ge", "Ge", "Ge", "Ge", "Ge", "Ge", "Ge", "Ge", "Ge", "Ge", "Ge", "Ge", "Ge", "Ge", "Ge", "Ge", "Ge", "Ge", "Ge", "Ge", "Ge", "Ge", "Ge", "Ge", "Ge", "Ge", "Ge", "Ge", "Ge", "Ni", "Ni", "Ni", "Ni", "Ni", "Ni", "B", "B", "B", "B", "B", "Ni", "Ni", "Ni", "Ni", "B", "B", "B", "B", "B", "B", "Ni", "Ni", "Ni", "Ni", "Ni", "Ni", "Ni", "Ni", "Ni", "Ni", "Ni", "Ni", "B", "B", "B", "B", "B", "B", "Ni", "Ni", "Ni", "Ni", "B", "B", "B", "B", "B", "B", "Ni", "Ni", "Ni", "Ni", "Ni", "Ni", "Ni", "Ni", "Ni", "Ni", "Ni", "Ni", "B", "B", "B", "B", "B", "B", "Ni", "Ni", "Ni", "Ni", "B", "B", "B", "B", "B", "B", "Ni", "Ni", "Ni", "Ni", "Ni", "Ni"], "cartesian_positions_angstrom": [[3.05, 7.457, -15.17], [7.027, 7.432, -15.167], [7.091, 4.904, -15.021], [3.095, 4.942, -14.98], [5.05, 1.018, -14.98], [1.03, 1.036, -14.952], [5.078, 4.433, -14.646], [1.073, 4.445, -14.603], [6.069, 2.91, -14.396], [2.1, 2.97, -14.385], [7.012, 1.301, -14.355], [3.017, 1.339, -14.352], [1.004, 6.396, -14.052], [4.959, 6.281, -13.908], [4.033, 2.984, -13.648], [0.03, 2.947, -13.594], [2.945, 6.401, -13.428], [6.004, 7.936, -13.432], [2.016, 8.004, -13.428], [6.972, 6.347, -13.407], [8.026, 4.894, -13.091], [6.068, 4.389, -12.835], [3.984, 0.192, -12.852], [7.992, 0.176, -12.847], [2.044, 4.542, -12.775], [6.034, 1.776, -12.58], [2.039, 1.82, -12.564], [4.108, 5.998, -11.601], [4.047, 2.121, -11.402], [0.043, 6.313, -11.38], [8.045, 1.972, -11.347], [2.119, 5.954, -10.071], [6.026, 5.998, -10.012], [2.057, 2.022, -9.919], [6.034, 2.035, -9.906], [2.047, 7.968, -8.58], [5.999, 7.997, -8.544], [2.0, 4.043, -8.528], [6.024, 4.056, -8.513], [0.016, 8.018, -7.152], [4.012, 0.003, -7.1], [4.009, 4.022, -7.101], [8.029, 4.024, -7.092], [4.013, 6.025, -5.676], [4.012, 2.012, -5.678], [0.002, 6.036, -5.682], [0.004, 1.994, -5.694], [6.02, 2.007, -4.257], [6.02, 6.02, -4.257], [2.007, 2.007, -4.257], [2.007, 6.02, -4.257], [6.02, 4.013, -2.838], [6.02, 8.027, -2.838], [2.007, 4.013, -2.838], [2.007, 8.027, -2.838], [0.0, 0.0, -1.419], [0.0, 4.013, -1.419], [4.013, 0.0, -1.419], [4.013, 4.013, -1.419], [0.0, 2.007, 0.0], [0.0, 6.02, 0.0], [4.013, 2.007, 0.0], [4.013, 6.02, 0.0], [2.007, 6.02, 1.419], [2.007, 2.007, 1.419], [6.02, 6.02, 1.419], [6.02, 2.007, 1.419], [2.007, 8.027, 2.838], [2.007, 4.013, 2.838], [6.02, 8.027, 2.838], [6.02, 4.013, 2.838], [4.013, 4.013, 4.257], [4.013, 0.0, 4.257], [8.027, 4.013, 4.257], [8.027, 0.0, 4.257], [3.996, 6.034, 5.721], [4.018, 1.998, 5.669], [8.032, 6.022, 5.678], [8.038, 2.001, 5.679], [6.022, 1.946, 7.086], [2.022, 1.975, 7.103], [6.044, 6.041, 7.117], [1.965, 6.093, 7.166], [6.002, 3.969, 8.465], [1.963, 3.998, 8.481], [6.042, 8.035, 8.595], [1.886, 0.084, 8.675], [3.997, 4.016, 9.911], [3.985, 7.704, 9.944], [7.991, 3.908, 9.95], [7.914, 0.232, 10.249], [1.974, 4.157, 11.117], [6.01, 4.2, 11.142], [1.968, 1.43, 11.328], [5.977, 1.577, 11.401], [4.044, 5.805, 11.414], [0.028, 5.788, 11.434], [4.01, 1.073, 11.673], [5.055, 7.648, 11.979], [1.991, 5.999, 11.986], [1.055, 7.586, 11.991], [6.028, 6.06, 12.001], [3.985, 3.021, 12.151], [8.012, 2.97, 12.183], [7.068, 7.705, 12.498], [2.998, 7.603, 12.628], [0.981, 4.625, 12.908], [5.02, 4.666, 12.917], [1.911, 3.003, 12.941], [5.97, 3.062, 12.959], [2.934, 1.53, 13.17], [6.958, 1.54, 13.22], [2.974, 4.926, 13.505], [6.984, 4.939, 13.542], [0.919, 1.03, 13.55], [4.948, 1.068, 13.589], [5.005, 6.56, 13.737], [0.96, 6.537, 13.74], [6.995, 2.787, 14.8], [2.967, 2.789, 14.772], [1.002, 4.374, 14.966], [5.012, 4.372, 14.965], [6.98, 0.322, 14.971], [2.969, 0.344, 15.002], [0.995, 7.876, 15.283], [5.009, 7.877, 15.298], [2.035, 6.33, 15.471], [6.051, 6.324, 15.472], [7.009, 4.686, 15.582], [2.994, 4.685, 15.565], [0.96, 1.751, 16.014], [4.973, 1.753, 16.021], [8.026, 6.34, 16.128], [4.011, 6.338, 16.125], [2.006, 3.391, 16.518], [6.016, 3.391, 16.528], [6.954, 1.775, 16.687], [2.941, 1.779, 16.68], [7.981, 0.218, 16.849], [3.967, 0.216, 16.856], [1.988, 7.764, 17.171], [6.008, 7.767, 17.167], [7.998, 3.708, 17.172], [3.985, 3.71, 17.167], [2.007, 5.279, 17.295], [6.018, 5.281, 17.298], [-0.01, 1.497, 18.446], [4.004, 1.495, 18.443], [2.024, 3.069, 18.564], [6.038, 3.066, 18.569], [0.008, 7.037, 18.573], [4.014, 7.035, 18.576], [2.041, 6.558, 18.894], [6.054, 6.56, 18.886], [3.068, 5.003, 19.054], [7.082, 5.0, 19.061], [-0.012, 3.387, 19.218], [4.004, 3.386, 19.211], [1.999, 0.436, 19.615], [6.014, 0.438, 19.617], [1.04, 5.024, 19.73], [5.052, 5.023, 19.721], [3.013, 2.091, 20.156], [7.028, 2.093, 20.169], [7.986, 0.449, 20.272], [3.97, 0.455, 20.271], [1.002, 6.926, 20.459], [5.014, 6.925, 20.443], [3.045, 6.456, 20.775], [7.056, 6.434, 20.744], [0.996, 2.405, 20.77], [5.01, 2.405, 20.773], [3.03, 3.989, 20.943], [7.054, 3.988, 20.967]]}, "structure_relaxed_in_r2scan": {"lattice_angstrom": [[8.027, 0.0, 0.0], [0.0, 8.027, 0.0], [-2.01, 0.813, 37.183]], "species": ["Ni", "Ni", "Ni", "Ni", "Ni", "Ni", "B", "B", "B", "B", "B", "B", "Ni", "Ni", "Ni", "Ni", "B", "B", "B", "B", "B", "Ni", "Ni", "Ni", "Ni", "Ni", "Ni", "Ge", "Ge", "Ge", "Ge", "Ge", "Ge", "Ge", "Ge", "Ge", "Ge", "Ge", "Ge", "Ge", "Ge", "Ge", "Ge", "Ge", "Ge", "Ge", "Ge", "Ge", "Ge", "Ge", "Ge", "Ge", "Ge", "Ge", "Ge", "Ge", "Ge", "Ge", "Ge", "Ge", "Ge", "Ge", "Ge", "Ge", "Ge", "Ge", "Ge", "Ge", "Ge", "Ge", "Ge", "Ge", "Ge", "Ge", "Ge", "Ge", "Ge", "Ge", "Ge", "Ge", "Ge", "Ge", "Ge", "Ge", "Ge", "Ge", "Ge", "Ge", "Ge", "Ge", "Ge", "Ni", "Ni", "Ni", "Ni", "Ni", "Ni", "B", "B", "B", "B", "B", "Ni", "Ni", "Ni", "Ni", "B", "B", "B", "B", "B", "B", "Ni", "Ni", "Ni", "Ni", "Ni", "Ni", "Ni", "Ni", "Ni", "Ni", "Ni", "Ni", "B", "B", "B", "B", "B", "B", "Ni", "Ni", "Ni", "Ni", "B", "B", "B", "B", "B", "B", "Ni", "Ni", "Ni", "Ni", "Ni", "Ni", "Ni", "Ni", "Ni", "Ni", "Ni", "Ni", "B", "B", "B", "B", "B", "B", "Ni", "Ni", "Ni", "Ni", "B", "B", "B", "B", "B", "B", "Ni", "Ni", "Ni", "Ni", "Ni", "Ni"], "cartesian_positions_angstrom": [[3.084, 7.453, -15.188], [7.046, 7.436, -15.18], [7.085, 4.929, -15.005], [3.088, 4.931, -14.978], [5.059, 1.005, -14.97], [1.042, 1.004, -14.949], [5.076, 4.419, -14.661], [1.061, 4.443, -14.614], [6.042, 2.88, -14.387], [2.072, 2.955, -14.366], [7.032, 1.291, -14.366], [3.032, 1.338, -14.37], [1.026, 6.383, -14.066], [4.972, 6.257, -13.898], [4.03, 2.967, -13.672], [0.03, 2.932, -13.628], [2.96, 6.385, -13.455], [6.014, 7.911, -13.438], [2.031, 7.983, -13.431], [7.006, 6.353, -13.415], [8.036, 4.884, -13.09], [6.061, 4.355, -12.854], [3.981, 0.159, -12.861], [7.99, 0.147, -12.846], [2.057, 4.506, -12.791], [6.032, 1.758, -12.605], [2.036, 1.794, -12.592], [4.108, 5.986, -11.612], [4.037, 2.091, -11.408], [0.012, 6.279, -11.374], [8.041, 1.966, -11.362], [2.108, 5.98, -10.072], [6.011, 6.028, -9.984], [2.047, 2.044, -9.924], [6.027, 2.026, -9.915], [2.038, 7.993, -8.579], [5.993, 8.011, -8.522], [1.997, 4.062, -8.533], [6.014, 4.058, -8.528], [0.013, 8.021, -7.142], [4.002, 0.015, -7.094], [4.006, 4.026, -7.108], [8.022, 4.03, -7.103], [4.013, 6.028, -5.679], [4.008, 2.021, -5.678], [0.002, 6.034, -5.682], [0.005, 2.003, -5.697], [6.02, 2.007, -4.257], [6.02, 6.02, -4.257], [2.007, 2.007, -4.257], [2.007, 6.02, -4.257], [6.02, 4.013, -2.838], [6.02, 8.027, -2.838], [2.007, 4.013, -2.838], [2.007, 8.027, -2.838], [0.0, 0.0, -1.419], [0.0, 4.013, -1.419], [4.013, 0.0, -1.419], [4.013, 4.013, -1.419], [0.0, 2.007, 0.0], [0.0, 6.02, 0.0], [4.013, 2.007, 0.0], [4.013, 6.02, 0.0], [2.007, 6.02, 1.419], [2.007, 2.007, 1.419], [6.02, 6.02, 1.419], [6.02, 2.007, 1.419], [2.007, 8.027, 2.838], [2.007, 4.013, 2.838], [6.02, 8.027, 2.838], [6.02, 4.013, 2.838], [4.013, 4.013, 4.257], [4.013, 0.0, 4.257], [8.027, 4.013, 4.257], [8.027, 0.0, 4.257], [3.998, 6.031, 5.714], [4.022, 1.997, 5.676], [8.039, 6.014, 5.673], [8.034, 2.002, 5.681], [6.027, 1.944, 7.098], [2.02, 1.946, 7.098], [6.049, 6.032, 7.096], [1.972, 6.06, 7.162], [6.007, 3.98, 8.473], [1.968, 3.964, 8.479], [6.058, 8.009, 8.567], [1.889, 0.049, 8.667], [3.994, 4.016, 9.922], [4.01, 7.739, 9.934], [8.001, 3.903, 9.958], [7.915, 0.28, 10.261], [1.97, 4.185, 11.144], [6.004, 4.21, 11.16], [1.952, 1.476, 11.342], [5.984, 1.611, 11.412], [4.041, 5.829, 11.406], [0.025, 5.809, 11.438], [3.998, 1.084, 11.662], [5.017, 7.636, 11.981], [1.974, 6.02, 11.983], [1.037, 7.595, 12.005], [6.014, 6.079, 11.999], [3.978, 3.037, 12.184], [8.009, 2.987, 12.214], [7.049, 7.719, 12.477], [2.973, 7.614, 12.636], [0.968, 4.626, 12.923], [4.998, 4.674, 12.924], [1.937, 3.017, 12.923], [5.995, 3.087, 12.948], [2.944, 1.526, 13.175], [6.957, 1.545, 13.228], [2.959, 4.96, 13.501], [6.971, 4.951, 13.529], [0.922, 1.029, 13.538], [4.951, 1.036, 13.566], [4.982, 6.552, 13.743], [0.921, 6.538, 13.752], [7.015, 2.805, 14.784], [2.963, 2.814, 14.758], [1.005, 4.401, 14.988], [5.021, 4.384, 14.975], [6.986, 0.347, 14.969], [2.982, 0.381, 15.013], [0.993, 7.877, 15.272], [5.001, 7.871, 15.293], [1.995, 6.311, 15.485], [6.015, 6.298, 15.486], [7.008, 4.693, 15.579], [2.996, 4.689, 15.562], [0.991, 1.747, 16.008], [5.005, 1.748, 16.002], [8.0, 6.342, 16.155], [3.985, 6.34, 16.145], [1.998, 3.398, 16.527], [6.016, 3.391, 16.532], [6.995, 1.799, 16.667], [2.984, 1.806, 16.65], [7.99, 0.224, 16.848], [3.973, 0.223, 16.858], [1.986, 7.737, 17.158], [6.006, 7.74, 17.152], [7.989, 3.691, 17.16], [3.978, 3.697, 17.154], [1.995, 5.268, 17.304], [6.004, 5.266, 17.314], [-0.0, 1.51, 18.439], [4.018, 1.512, 18.429], [2.031, 3.087, 18.58], [6.044, 3.083, 18.589], [0.011, 7.068, 18.588], [4.017, 7.066, 18.593], [2.033, 6.553, 18.896], [6.05, 6.555, 18.886], [3.027, 4.978, 19.077], [7.037, 4.974, 19.095], [-0.003, 3.382, 19.214], [4.005, 3.388, 19.211], [2.022, 0.435, 19.591], [6.037, 0.438, 19.599], [1.005, 5.031, 19.736], [5.016, 5.031, 19.74], [3.013, 2.087, 20.161], [7.025, 2.092, 20.178], [8.025, 0.466, 20.259], [4.006, 0.482, 20.259], [1.005, 6.928, 20.474], [5.022, 6.934, 20.452], [3.037, 6.432, 20.776], [7.043, 6.401, 20.735], [0.99, 2.377, 20.753], [4.999, 2.391, 20.768], [3.009, 3.973, 20.961], [7.059, 3.966, 20.984]]}}], "notes_on_the_results": {"notes": ["the search could add or remove atoms at the chemical potentials given, as if from a reservoir, and the interface energy includes what that gained; had the two crystals been their only source, with pure elements left over, the same cells would give 1.33 J/m², or less if those elements reacted in turn"]}, "run_times": ["structure search with the learned potential PET-MAD (174 atoms): 903 s on 16 vCPUs (AMD EPYC).", "r²SCAN relaxation in our DFT code (174 atoms): 210 s on 16 vCPUs (AMD EPYC).", "r²SCAN single point in our DFT code (174 atoms): 1,281 s on 16 vCPUs (AMD EPYC)."]}